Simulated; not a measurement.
{"formula": "Sr2Ca6Rh", "space_group": "Fm-3m", "property": "Bader charges", "method": {"name": "r²SCAN, with Bader's analysis of the density", "program": "our DFT code", "known_error": "In our tests on over 100 crystals, our DFT code's and VASP's mean charges of an element differed by 0.01 e in the median, and by about 0.3 e at most, in perchlorates, where our DFT code's match a calculation with all the electrons."}, "notes": ["A Bader charge is not an oxidation state: in a salt it's usually smaller, and in an alloy it also counts how the atoms share the space.", "Our own script averages the atoms' charges, and gives any maximum of the density on a bond between two like atoms of a non-metal or metalloid to those atoms.", "Electrons between the atoms, as in an electride, count as an atom's unless the density has a maximum there."], "values": {"mean_charges_e": {"Sr": 0.75, "Ca": 0.37, "Rh": -3.74}, "mean_basin_volumes_Å3": {"Sr": 36.3, "Ca": 38.1, "Rh": 70.0}}, "structure": {"cell": {"a": 11.409}, "sites": [["Sr", "8c", 0.25, 0.25, 0.25], ["Ca", "24e", 0.2434, 0, 0], ["Rh", "4a", 0, 0, 0]], "relaxed_in": "r²SCAN", "starting_structure": "a calculated one from the Alexandria database"}, "ground_state": {"method": "r²SCAN", "program": "our DFT code", "energy_above_hull_meV_per_atom": 11, "magnetic_order": "none"}, "run_times": {"this_property": ["Our DFT code, r²SCAN single point with Bader charges (9 atoms, 6×6×6 k-mesh): 16 s on 4 vCPUs (AMD EPYC)."]}}